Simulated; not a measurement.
{"formula": "Ni(ClO4)2", "space_group": "R-3", "property": "one free layer's structure and bands, and the energy to peel it off the crystal", "method": {"name": "r²SCAN+rVV10, with HSE06 for the gap that is marked so", "program": "dft", "known_error": "Layers with moments or a Hubbard U are all but untested against measurement, and in our tests of r²SCAN+rVV10 on others its exfoliation energies lay within the wide scatter of measurements for three crystals and 35% under the one measurement for a fourth, the gaps of 11 monolayers were on average a fifth narrower than tunnelling spectra give on a substrate (which itself narrows them), and the ionisation energies of three dichalcogenides were within 0.15 eV of the usual values on a substrate, so that with the narrow gaps their affinities came out 0.4 to 0.6 eV too large, while wide-gap BN's ionisation energy was 1.5 eV too small. Those tests were all without HSE06."}, "notes": ["Here k is in the reciprocal vectors of the layer's cell.", "The layer's values leave out spin–orbit coupling.", "The free layer keeps the order of spins that it has within the crystal, and no other was tried.", "The shortest contact between the crystal's layers is O–O.", "The layer was relaxed with about 14 Å of vacuum between its images, keeping its symmetry, and wasn't tested for distortions or unstable vibrations. Its cell is converged to about 0.3% by its stress, with any steps made between relaxations in fixed cells.", "The space group and the ground state are the bulk crystal's, as are the sizes of the errors in the later notes, though their warnings about the method hold for the layer too.", "The remaining notes are on the crystal's structure and ground state.", "Without a U, the gap in r²SCAN+rVV10 of a compound with moments on an open d shell can be several times too narrow.", "r²SCAN+rVV10 can choose the wrong magnetic order, or give one to a crystal that really has none."], "caution": "Some of these results are doubtful; see the notes after them.", "structure": {"free_layer": {"layer_group_in_its_standard_setting": "p-3", "cell": {"a": 4.691, "b": 4.691, "gamma": 120.0}, "columns": ["element", "x", "y", "height_Å", "moment_within_its_sphere_μB"], "atoms": [["Ni", 0.0, 0.0, 0.0, 1.69], ["Cl", 0.3333, 0.6667, -1.74, 0.0], ["Cl", 0.6667, 0.3333, 1.74, 0.0], ["O", 0.3333, 0.6667, -3.146, 0.02], ["O", 0.047, 0.6785, -1.224, 0.03], ["O", 0.3215, 0.3686, -1.224, 0.03], ["O", 0.6314, 0.953, -1.224, 0.03], ["O", 0.3686, 0.047, 1.224, 0.03], ["O", 0.6785, 0.6314, 1.224, 0.03], ["O", 0.953, 0.3215, 1.224, 0.03], ["O", 0.6667, 0.3333, 3.146, 0.02]], "relaxed_in": "r²SCAN+rVV10"}, "bulk_crystal": {"cell": {"a": 4.725, "c": 20.99}, "sites": [["Ni", "3a", 0, 0, 0], ["Cl", "6c", 0, 0, 0.2512], ["O", "6c", 0, 0, 0.1842], ["O", "18f", 0.0132, 0.2968, 0.7243]], "relaxed_in": "r²SCAN+rVV10", "starting_structure": "a calculated one from the Materials Project"}}, "values": {"exfoliation_energy_meV_per_Å2": 12.1, "exfoliation_energy_meV_per_atom": 21, "layer_band_gap_eV": 3.13, "layer_gap_is_direct": null, "layer_least_direct_gap_within_one_spin_eV": 3.14, "layer_least_direct_gap_at": "M", "layer_band_gap_hse06_eV": 5.55, "layer_ionisation_energy_eV": 8.6, "layer_electron_affinity_eV": 5.47, "layer_magnetic_order": "ferromagnetic", "layer_net_moment_μB_per_formula_unit": 2.0, "layer_thickness_between_outermost_nuclei_Å": 6.29, "layer_strain_when_freed_percent": -0.7, "layer_spacing_in_the_crystal_Å": 7.0, "shortest_contact_between_layers_Å": 2.83}, "ground_state": {"method": "r²SCAN+rVV10", "program": "dft", "energy_above_hull_meV_per_atom": 164, "magnetic_order": "ferromagnetic", "kind_of_order_is_decided_in_this_method": false}, "notes_on_the_results": {"notes": ["The layer's gap comes out indirect, with its valence top at K and its conduction bottom at a point near k = (0.18, 0.11), but by under 0.1 eV, too little for the method to settle.", "In HSE06, by the DFT code, at the same positions and without spin–orbit coupling, the layer's gap is 5.55 eV. The crystal's gap in HSE06 is 5.53 eV.", "The remaining notes are on the crystal's structure and ground state.", "The magnetic order is undecided, since the lowest states are too close to rank with confidence."]}, "run_times": {"this_property": ["r²SCAN+rVV10 single point, 5 runs (11 atoms, spin-polarised): from 10 s to 25 s (both of those: 100 k-points) on 4 vCPUs (AMD EPYC), summing to 81 s.", "r²SCAN+rVV10 single point (11 atoms, 100 k-points, spin-polarised): 8 s on 16 vCPUs (AMD EPYC).", "r²SCAN+rVV10 relaxation in a fixed cell, 3 runs (11 atoms, 25 k-points, spin-polarised, cell with vacuum): from 7 s (4 steps) to 10 s (5 steps) on 16 vCPUs (AMD EPYC), summing to 26 s.", "r²SCAN+rVV10 single point with band energies, 2 runs (11 atoms, 25 k-points, spin-polarised, cell with vacuum): 10 s (bands at 36 k-points) and 12 s (bands at 61 k-points) on 16 vCPUs (AMD EPYC).", "HSE06 single point with band energies, 2 runs (11 atoms, bands at 3 k-points, spin-polarised): 18 s (16 k-points, cell with vacuum) and 27 s (49 k-points) on 16 vCPUs (AMD EPYC).", "Together these used 32 vCPU-minutes."]}}